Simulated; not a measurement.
{"formula": "Ni3RhSe4", "space_group": "P-43m", "property": "electric field gradients and quadrupole couplings", "method": {"name": "r²SCAN", "program": "our DFT code", "known_error": "In our tests on 74 crystals, 83 quadrupole couplings of various elements lay typically 10% from the measured ones, and within 25% four times in five, though small ones can be far off."}, "notes": ["The gradients are for atoms at rest. Vzz is the tensor's principal value of largest size. A coupling is the size of eQVzz/h, for the isotope's tabulated quadrupole moment Q (Stone, IAEA, INDC(NDS)-0833, 2021).", "The gradient at Ni is less sure than the known error says. In our repeats of gradients over 0.3 × 10²¹ V/m² that passed our other checks, our DFT code's and VASP's sizes differed by over a quarter at 17 of 48 sites of Ni and 12 of 44 of Ir, against 4% of all others."], "caution": "Some of these results are doubtful; see the notes after them.", "structure": {"cell": {"a": 5.254}, "sites": [["Ni", "3c", 0, 0.5, 0.5], ["Rh", "1b", 0.5, 0.5, 0.5], ["Se", "4e", 0.2315, 0.2315, 0.2315]], "relaxed_in": "r²SCAN", "starting_structure": "a calculated one from the Alexandria database"}, "values": {"sites": {"Ni": {"Vzz_1e21_V_per_m2": -0.65, "asymmetry": 0.0, "Vzz_axis": "along ⟨100⟩", "isotope": "61Ni", "quadrupole_coupling_size_MHz": 2.55, "highest_NQR_line_MHz": 1.27}, "Rh": {"Vzz_1e21_V_per_m2": 0.0}, "Se": {"Vzz_1e21_V_per_m2": 11.6, "asymmetry": 0.0}}}, "ground_state": {"method": "r²SCAN", "program": "our DFT code", "energy_above_hull_meV_per_atom": 103, "magnetic_order": "none"}, "notes_on_the_results": {"notes": ["Among the atoms of Ni, Vzz lies along 3 different directions.", "By Löwdin's projections, Ni's d orbitals hold 8.80 electrons, and dxy + dx²−y² − (dxz + dyz)/2 − dz² is +0.02, with z along the axis of Vzz. These counts move charge from anions to cations, so they compare only between sites with like neighbours, and to about 0.03 electron. A positive imbalance makes Vzz more positive, but uneven p orbitals, which aren't counted, often outweigh it.", "At Se, a coarser mesh of k-points may change the gradient by up to a quarter, or by 0.04 × 10²¹ V/m² where it is small."]}, "run_times": {"this_property": ["Our DFT code, r²SCAN single point with electric field gradients, 2 runs (8 atoms): 24 s (1,372 k-points) and 42 s (2,916 k-points) on 4 vCPUs.", "Our DFT code, r²SCAN single point (8 atoms, 686 k-points): 22 s on 4 vCPUs (Intel Xeon).", "Together these used 5.9 vCPU-minutes."]}}